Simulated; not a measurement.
{"formula": "Sc2Pd9Zn", "space_group": "P4/mmm", "property": "optical response and colour of a metal", "method": {"name": "r²SCAN", "program": "dft", "known_error": "In our tests on 21 metals, its reflectance near 633 nm missed the measured one by 4 percentage points in the median, but by 19 to 28 in copper, TiN and AuAl₂, and in an earlier test by 38 in VN."}, "notes": ["The spectrum is that of independent particles, without local fields or spin–orbit coupling. The free electrons' damping isn't calculated, but taken as 0.1 eV. The transitions between bands are smeared by 0.1 eV, and their lifetimes, which would smooth peaks and dips, are left out.", "A reflectance is a flat surface's at normal incidence, and the colour is that of its mirror reflection in daylight. They and ε are means over polarisations. The film is free-standing and has that mean ε, and the sunlight is AM1.5G. The sphere is far smaller than the wavelength, and a value for a range is a mean over photon energy.", "The lowest plasmon is taken as the first energy at which ε₁ rises through zero with an ε₂ under 2, or under 5 if that zero is sharp. The strongest peak of energy loss can lie far higher. Over 8 eV ε₁ often grazes zero, so the plasmon can be many eV wide, and another zero could have counted. Its energy hasn't been tested against measurement."], "values": {"unscreened_plasma_energy_of_free_electrons_eV": 4.06, "least_unscreened_plasma_energy_over_polarisations_eV": 2.96, "polarisation_of_plasmon_and_onset": "across c", "lowest_plasmon_eV": 9.09, "interband_onset_eV": null, "reflectance_percent": {"450 nm": 67, "550 nm": 58, "633 nm": 49, "650 nm": 48}, "permittivity_at_633_nm": {"ε1": 15, "ε2": 20}, "interband_ε2": {"0.5 eV": 78, "0.75 eV": 38, "1 eV": 20, "1.25 eV": 15, "1.5 eV": 15, "2 eV": 21, "3 eV": 13, "5 eV": 6.6}, "colour_CIELAB": {"L*": 81, "a*": -5, "b*": -8, "C*": 10}, "sunlight_absorbed_by_an_opaque_piece_percent": 42, "daylight_through_a_10_nm_film_percent": 13, "width_of_hyperbolic_range_eV": 0.0, "absorption_of_a_small_sphere_in_water_um2_per_um3": {"400 to 700 nm": 10, "700 to 1350 nm": 6.9}, "mean_interband_ε2_from_800_to_2500_nm": 28}, "structure": {"cell": {"a": 3.947, "c": 11.798}, "sites": [["Sc", "2g", 0, 0, 0.3277], ["Pd", "1c", 0.5, 0.5, 0], ["Pd", "2e", 0, 0.5, 0.5], ["Pd", "2h", 0.5, 0.5, 0.332], ["Pd", "4i", 0, 0.5, 0.1613], ["Zn", "1a", 0, 0, 0]], "relaxed_in": "r²SCAN", "starting_structure": "a calculated one from the Alexandria database"}, "ground_state": {"method": "r²SCAN", "program": "dft", "energy_above_hull_meV_per_atom": 21, "magnetic_order": "none"}, "notes_on_the_results": {"notes": ["The free electrons' plasma energy is 4.06 eV (4.5 across c and 3.0 along c). The plasmon is given for light polarised across c, where the crystal conducts best. That polarisation's ε₁ first rises through zero at 1.31 eV, but with an ε₂ of 15 that is too damped to count as a plasmon. The lowest zero that is sharp, or has little loss, is the plasmon at 9.09 eV.", "Up to 8 eV, the mean ε₂ of the transitions between bands has a local peak of 40 at 2.4 eV. For light polarised across c, the ε₂ of the transitions between bands is already over 1 at 0.3 eV, the lowest energy that is looked at, so no onset is given. A clear window, in which it stays under 1 just above the plasmon, is looked for only where the plasmon lies under 5 eV.", "Between 0.5 and 5 eV, a small sphere of it in water absorbs with its most prominent peak at 1.32 eV, where its cross-section for each volume is 8.7 μm² per μm³ and ε is 0.20 + 15i. By 5 eV that cross-section has risen further, to 80. The sphere's plasmon needs ε₁ near −3.5 and a small ε₂."]}, "run_times": {"this_property": ["r²SCAN single point with independent-particle optics (12 atoms, 324 k-points, 162-point k-mesh for the optics, 211 bands, k·p interpolation between the k-points): 2.1 min on 4 vCPUs (AMD EPYC)."]}}